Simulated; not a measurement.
{"formula": "NaFeF6", "space_group": "P4_2nm", "property": "effective masses", "method": {"name": "r²SCAN+U without spin–orbit coupling or phonons, as the bare bands' conductivity masses, averaged over each edge's carriers at 300 K", "program": "The DFT code and BoltzTraP2 26.3.1"}, "notes": ["A carrier's mass is the harmonic mean over directions.", "The distance to the next band is the least at one k-point, among the states within 0.1 eV of the edge.", "A density-of-states mass is that of one band with both spins which would hold as many carriers.", "The moments are held in their order, which a real crystal may have lost at 300 K. Another order, even of nearly the same energy, can halve or double a heavy mass.", "Values are capped at 50 mₑ. A heavier mass is only rough, and the interpolation's noise can make it far too light.", "These masses can depend strongly on the U, and with the same U two codes differed by a quarter in one of our tests. Real carriers in such a crystal may hop as small polarons, which are left out.", "The remaining notes are on the crystal's structure and ground state.", "In our tests on five chlorides and bromides, the gap in r²SCAN with a U was up to 1.5 eV too narrow. We have tested no fluoride, whose gap may be several eV too narrow.", "r²SCAN+U can choose the wrong magnetic order, or give one to a crystal that really has none."], "caution": "Some of these results are doubtful; see the notes after them.", "values": {"electron_mass_mₑ": 11, "electron_masses_by_direction_mₑ": {"in the ab plane": 7.5, "along c": "over 50"}, "electron_density_of_states_mass_mₑ": 9.3, "effective_density_of_conduction_states_at_300_K_per_cm3": 7.1e+20, "conduction_bottom_at": "A", "distance_to_the_next_conduction_band_of_its_spin_eV": 0.0, "distance_to_the_conduction_bottom_of_the_other_spin_eV": 0.26, "hole_mass_mₑ": 12, "hole_masses_by_direction_mₑ": {"in the ab plane": 9.7, "along c": 22}, "hole_density_of_states_mass_mₑ": 5.8, "effective_density_of_valence_states_at_300_K_per_cm3": 3.5e+20, "valence_top_at": "Γ", "distance_to_the_next_valence_band_of_its_spin_eV": 0.0, "distance_to_the_valence_top_of_the_other_spin_eV": 0.25}, "structure": {"cell": {"a": 5.028, "c": 9.12}, "sites": [["Na", "2a", 0, 0, 0], ["Fe", "2a", 0, 0, 0.3563], ["F", "4c", 0.1725, 0.1725, 0.2185], ["F", "4c", 0.1751, 0.1751, 0.492], ["F", "4c", 0.2536, 0.2536, 0.8548]], "relaxed_in": "r²SCAN+U (U = 2.5 eV on Fe)", "starting_structure": "a calculated one, made by putting other elements into a structure from the Materials Project or the Crystallography Open Database and relaxing it with the learned potential PET-OMat"}, "ground_state": {"method": "r²SCAN+U", "program": "dft", "energy_above_hull_meV_per_atom": 13, "magnetic_order": "ferromagnetic", "kind_of_order_is_decided_in_this_method": false}, "notes_on_the_results": {"notes": ["Electrons, whose edge lies at A: 7.50 mₑ in the ab plane and 680 along c, with a harmonic mean of 11.2. Their density-of-states mass, that of one band with both spins which would hold as many carriers as all their valleys do, is 9.30 mₑ. At the edge's own wavevector, the next band of its spin lies 0.01 eV higher. Among the states within 0.1 eV of the edge, that vertical distance falls to zero. The other spin's edge lies about 0.26 eV higher.", "The remaining notes are on the crystal's structure and ground state.", "The crystal lies 13 meV per atom above another structure of this formula, one from OQMD in space group R-3.", "The magnetic order is undecided, since the lowest states are too close to rank with confidence.", "The gap depends on the order: in r²SCAN+U and on the same k-points, another state, with opposed spins and no net moment, has a gap that is 0.10 eV wider."], "on_the_method": {"known_error": "We have no test on magnets or on bands as narrow as its electrons' and holes', whose masses depend strongly on the functional and the U, and whose real carriers often hop as small polarons."}}, "run_times": {"this_property": ["r²SCAN+U single point with band energies, 4 runs (16 atoms, 200 k-points, spin-polarised): from 28 s (bands at 32 k-points) to 85 s (bands at 320 k-points) on 16 vCPUs (Intel Xeon), summing to 3.9 min.", "r²SCAN+U single point with band energies (16 atoms, 200 k-points, bands at 1 k-point, spin-polarised): 29 s on 4 vCPUs (Intel Xeon).", "BoltzTraP2, band interpolation and Boltzmann transport (16 atoms, 22 bands, 100 irreducible k-points): 8 s on 4 vCPUs (AMD EPYC).", "Together these used 65 vCPU-minutes."]}}